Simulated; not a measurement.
{"formula": "Al2WO6", "space_group": "P-31m", "property": "Seebeck coefficient against doping and temperature", "of": {"carriers": "holes"}, "method": {"name": "Boltzmann equation at a constant relaxation time, on r²SCAN's bands with spin–orbit coupling", "program": "The DFT code and BoltzTraP2 26.3.1", "known_error": "In our only tests with gaps over 1 eV in r²SCAN, on three oxides and TiCoSb, whose gaps reach 2.2 eV, it fell short of all 14 measured coefficients, typically by a third."}, "notes": ["BoltzTraP2 interpolated the bands from 217 k-points that symmetry leaves distinct, and misses further points near the edges by about 1 meV.", "Each mass is that of one parabolic band with as many holes and the same conductivity or Seebeck coefficient.", "The values without an axis are for grains of all orientations side by side.", "While one sign of carrier conducts, the coefficient depends on how the relaxation time changes with energy, and not on its length. The second set of values has scattering in proportion to the density of states, which in doped crystals missed measurements by more, nearly always falling short, and sometimes had the wrong sign.", "Doping only moves the Fermi level in the static crystal's bands, which is crude at 10²¹ per cm³. Phonon drag and polarons are left out, and whether the crystal can be so doped or so heated isn't calculated.", "The remaining notes are on the crystal's structure and ground state.", "The gap in r²SCAN is typically 20 to 30% too narrow, by our tests."], "structure": {"cell": {"a": 4.755, "c": 4.274}, "sites": [["Al", "2c", "1/3", "2/3", 0], ["W", "1b", 0, 0, 0.5], ["O", "6k", 0.331, 0, 0.2405]], "relaxed_in": "r²SCAN", "starting_structure": "a calculated one, made by putting other elements into a structure from the Materials Project or the Crystallography Open Database and relaxing it with the learned potential PET-OMat"}, "values": {"net_doping_per_cm3": [1e+18, 1e+19, 1e+20, 1e+21], "seebeck_coefficient_microvolt_per_K": {"300 K": [534, 338, 161, 79], "600 K": [664, 466, 279, 143], "900 K": [750, 553, 359, 191]}, "seebeck_coefficient_with_scattering_by_density_of_states_microvolt_per_K": {"300 K": [470, 275, 103, 3], "600 K": [567, 369, 179, 40], "900 K": [636, 438, 244, 81]}, "seebeck_coefficient_by_axis_microvolt_per_K": {"a": {"300 K": [530, 335, 158, 95], "600 K": [675, 478, 293, 163], "900 K": [773, 575, 382, 214]}, "c": {"300 K": [535, 339, 162, 74], "600 K": [660, 463, 275, 137], "900 K": [743, 545, 351, 182]}}, "conductivity_over_relaxation_time_1e18_per_ohm_m_s": {"300 K": [0.03, 0.3, 2.9, 23], "600 K": [0.026, 0.26, 2.5, 21], "900 K": [0.022, 0.22, 2.1, 19]}, "conductivity_over_relaxation_time_by_axis_1e18_per_ohm_m_s": {"a": {"300 K": [0.01, 0.1, 0.95, 8.1], "600 K": [0.0089, 0.088, 0.86, 8.1], "900 K": [0.0081, 0.08, 0.8, 7.6]}, "c": {"300 K": [0.07, 0.7, 6.7, 52], "600 K": [0.06, 0.6, 5.8, 48], "900 K": [0.049, 0.49, 4.8, 42]}}, "fermi_level_below_the_valence_band_top_eV": {"300 K": [-0.09, -0.03, 0.04, 0.19], "600 K": [-0.26, -0.14, -0.01, 0.16], "900 K": [-0.45, -0.28, -0.09, 0.12]}, "conductivity_mass_in_electron_masses": {"300 K": [0.93, 0.94, 0.98, 1.2], "600 K": [1.1, 1.1, 1.1, 1.3], "900 K": [1.3, 1.3, 1.3, 1.5]}, "seebeck_mass_in_electron_masses": {"300 K": [1.4, 1.4, 1.5, 2.7], "600 K": [1.9, 1.9, 2.0, 2.9], "900 K": [2.4, 2.5, 2.5, 3.0]}, "highest_power_factor_over_relaxation_time_1e10_W_per_m_K2_s": {"300 K": 14, "600 K": 44, "900 K": 69}, "doping_at_that_power_factor_per_cm3": {"300 K": 1e+21, "600 K": 1e+21, "900 K": 1e+21}, "seebeck_coefficient_at_that_power_factor_microvolt_per_K": {"300 K": 79, "600 K": 143, "900 K": 191}, "with_a_coefficient_of_at_least_100_microvolt_per_K": {"highest_power_factor_over_relaxation_time_1e10_W_per_m_K2_s": {"300 K": 8.8}, "doping_at_that_power_factor_per_cm3": {"300 K": 3e+20}, "seebeck_coefficient_at_that_power_factor_microvolt_per_K": {"300 K": 101}}, "gap_of_these_bands_eV": 2.72}, "ground_state": {"method": "r²SCAN", "program": "dft", "energy_above_hull_meV_per_atom": 35, "magnetic_order": "none"}, "notes_on_the_results": {"notes": ["The bands have a gap of 2.72 eV, against a gap of 2.82 eV without spin–orbit coupling.", "Within 0.3 eV of their top, the valence bands have maxima at Γ (one valley) and at A (one valley, shared by 2 bands, 0.17 eV lower). Valleys with a barrier of under 15 meV between them count as one.", "The highest power factor is sought among the dopings of 10¹⁷ to 10²¹ per cm³ that give the coefficient the carriers' own sign, and leave the Fermi level within 0.5 eV of the gap. At 300, 600 and 900 K it is still rising at one of those limits. At 300 K its coefficient is under 100 μV/K in size, so the carriers' own conduction of heat would leave a poor thermoelectric.", "The remaining notes are on the crystal's structure and ground state.", "Another structure of this formula, one from Alexandria in space group P4_2/mnm, lies 22 meV per atom below the crystal."]}, "run_times": {"this_property": ["r²SCAN+SOC single point with band energies, 3 runs (9 atoms, 150 k-points): from 5 s (bands at 29 k-points) to 12 s (bands at 158 k-points) on 16 vCPUs (AMD EPYC), summing to 25 s.", "BoltzTraP2, band interpolation and Boltzmann transport (9 atoms, 8 bands, 217 irreducible k-points): 10 s on 4 vCPUs (Intel Xeon).", "BoltzTraP2, band interpolation and search for valleys (9 atoms, 8 bands, 217 irreducible k-points): 5 s on 4 vCPUs (Intel Xeon).", "Together these used 7.7 vCPU-minutes."]}}